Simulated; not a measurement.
{"series": "Ions by the loss of iPr from P(iPr)X2, in the gas", "what_changes": "the ligand X", "about": "These values are gathered from the members' own records, and the series may have further members that aren't given here. A pair of members is compared in the methods that have both. The methods disagree on it if two put it in opposite orders, each by more than any stated margin, and it's otherwise too close to tell if one is within that margin. Signs are counted likewise. A percentage is null where the mean size is within the margin. Agreement between methods doesn't show that they're right.", "quantities": [{"quantity": "the threshold at 0 K of dissociative attachment, with the electron on what is lost, in eV", "methods_and_checks": ["A threshold is the least energy that an electron has to bring for the parts at rest, with no barrier or resonance calculated, and a negative one means that the step gives out energy. Single points in PySCF, in a triple-zeta basis with diffuse functions (quadruple zeta for CCSD(T)), on ωB97X-D3(BJ) structures, with a shared spin–orbit shift and, unless the value is vertical, zero-point energy. A member may never have been made. Each ion has the lowest form that any start reached. Other isomers weren't searched for, and may lie lower. Thresholds of attachment aren't checked against measurements."], "members": [{"member": "e⁻ + PH2(iPr) → PH2 + iPr⁻ (X = H)", "ωB97M-V": 3.13, "PBE0-D3(BJ)": 3.11, "r²SCAN-D4": 2.92, "B2GP-PLYP-D3(BJ)": 3.09, "CCSD(T)": 3.07}, {"member": "e⁻ + PMe2(iPr) → PMe2 + iPr⁻ (X = Me)", "ωB97M-V": 3.22, "PBE0-D3(BJ)": 3.15, "r²SCAN-D4": 2.97, "B2GP-PLYP-D3(BJ)": 3.18, "CCSD(T)": 3.18}, {"member": "e⁻ + P(iPr)Cl2 → PCl2 + iPr⁻ (X = Cl)", "ωB97M-V": 3.13, "PBE0-D3(BJ)": 3.07, "r²SCAN-D4": 2.89, "B2GP-PLYP-D3(BJ)": 3.11, "CCSD(T)": 3.09}], "agreement": {"margin": 0.05, "all methods": {"on_each_member's_sign": {"agree": 3, "disagree": 0}, "on_each_pair's_order": {"agree": 1, "disagree": 0, "too_close_to_tell": 2}}, "PBE0-D3(BJ) against ωB97M-V": {"on_each_member's_sign": {"agree": 3, "disagree": 0}, "on_each_pair's_order": {"agree": 1, "disagree": 0, "too_close_to_tell": 2}, "mean_difference": -0.05, "mean_absolute_difference_as_percent_of_the_mean_size": 1.6, "mean_absolute_difference_in_changes_between_members_as_percent_of_their_mean_size": 55.6}, "r²SCAN-D4 against ωB97M-V": {"on_each_member's_sign": {"agree": 3, "disagree": 0}, "on_each_pair's_order": {"agree": 1, "disagree": 0, "too_close_to_tell": 2}, "mean_difference": -0.233, "mean_absolute_difference_as_percent_of_the_mean_size": 7.4, "mean_absolute_difference_in_changes_between_members_as_percent_of_their_mean_size": 44.4}, "B2GP-PLYP-D3(BJ) against ωB97M-V": {"on_each_member's_sign": {"agree": 3, "disagree": 0}, "on_each_pair's_order": {"agree": 2, "disagree": 0, "too_close_to_tell": 1}, "mean_difference": -0.0333, "mean_absolute_difference_as_percent_of_the_mean_size": 1.1, "mean_absolute_difference_in_changes_between_members_as_percent_of_their_mean_size": 22.2}, "CCSD(T) against ωB97M-V": {"on_each_member's_sign": {"agree": 3, "disagree": 0}, "on_each_pair's_order": {"agree": 2, "disagree": 0, "too_close_to_tell": 1}, "mean_difference": -0.0467, "mean_absolute_difference_as_percent_of_the_mean_size": 1.5, "mean_absolute_difference_in_changes_between_members_as_percent_of_their_mean_size": 22.2}}}, {"quantity": "the threshold at 0 K of dissociative ionisation, in eV", "methods_and_checks": ["A threshold is the least energy that an electron has to bring for the parts at rest, with no barrier or resonance calculated, and a negative one means that the step gives out energy. Single points in PySCF, in a triple-zeta basis with diffuse functions (quadruple zeta for CCSD(T)), on ωB97X-D3(BJ) structures, with a shared spin–orbit shift and, unless the value is vertical, zero-point energy. A member may never have been made. Each ion has the lowest form that any start reached. Other isomers weren't searched for, and may lie lower. The check that follows covers only the members that are marked as within it. On 16 measured thresholds of dissociative ionisation (of halomethanes, three hydrides and three carbonyls), ωB97M-V is off by a mean of 0.25 eV (2.1%), which passes the limit of 3% that was set beforehand, as do its trends."], "members": [{"member": "e⁻ + PH2(iPr) → PH2⁺ + iPr + 2 e⁻ (X = H)", "ωB97M-V": 12.52, "PBE0-D3(BJ)": 12.69, "r²SCAN-D4": 12.66, "B2GP-PLYP-D3(BJ)": 12.54, "CCSD(T)": 12.63}, {"member": "e⁻ + PMe2(iPr) → PMe2⁺ + iPr + 2 e⁻ (X = Me)", "ωB97M-V": 10.69, "PBE0-D3(BJ)": 10.72, "r²SCAN-D4": 10.6, "B2GP-PLYP-D3(BJ)": 10.75, "CCSD(T)": 10.9}, {"member": "e⁻ + P(iPr)Cl2 → PCl2⁺ + iPr + 2 e⁻ (X = Cl)", "ωB97M-V": 11.33, "PBE0-D3(BJ)": 11.36, "r²SCAN-D4": 11.16, "B2GP-PLYP-D3(BJ)": 11.36, "CCSD(T)": 11.46}], "agreement": {"margin": 0.05, "all methods": {"on_each_member's_sign": {"agree": 3, "disagree": 0}, "on_each_pair's_order": {"agree": 3, "disagree": 0}}, "PBE0-D3(BJ) against ωB97M-V": {"on_each_member's_sign": {"agree": 3, "disagree": 0}, "on_each_pair's_order": {"agree": 3, "disagree": 0}, "mean_difference": 0.0767, "mean_absolute_difference_as_percent_of_the_mean_size": 0.7, "mean_absolute_difference_in_changes_between_members_as_percent_of_their_mean_size": 7.7}, "r²SCAN-D4 against ωB97M-V": {"on_each_member's_sign": {"agree": 3, "disagree": 0}, "on_each_pair's_order": {"agree": 3, "disagree": 0}, "mean_difference": -0.04, "mean_absolute_difference_as_percent_of_the_mean_size": 1.2, "mean_absolute_difference_in_changes_between_members_as_percent_of_their_mean_size": 16.9}, "B2GP-PLYP-D3(BJ) against ωB97M-V": {"on_each_member's_sign": {"agree": 3, "disagree": 0}, "on_each_pair's_order": {"agree": 3, "disagree": 0}, "mean_difference": 0.0367, "mean_absolute_difference_as_percent_of_the_mean_size": 0.3, "mean_absolute_difference_in_changes_between_members_as_percent_of_their_mean_size": 2.2}, "CCSD(T) against ωB97M-V": {"on_each_member's_sign": {"agree": 3, "disagree": 0}, "on_each_pair's_order": {"agree": 3, "disagree": 0}, "mean_difference": 0.15, "mean_absolute_difference_as_percent_of_the_mean_size": 1.3, "mean_absolute_difference_in_changes_between_members_as_percent_of_their_mean_size": 5.5}}}, {"quantity": "the threshold at 0 K of dissociative attachment, with the electron on what remains, in eV", "methods_and_checks": ["A threshold is the least energy that an electron has to bring for the parts at rest, with no barrier or resonance calculated, and a negative one means that the step gives out energy. Single points in PySCF, in a triple-zeta basis with diffuse functions (quadruple zeta for CCSD(T)), on ωB97X-D3(BJ) structures, with a shared spin–orbit shift and, unless the value is vertical, zero-point energy. A member may never have been made. Each ion has the lowest form that any start reached. Other isomers weren't searched for, and may lie lower. Thresholds of attachment aren't checked against measurements."], "members": [{"member": "e⁻ + PH2(iPr) → PH2⁻ + iPr (X = H)", "ωB97M-V": 1.61, "PBE0-D3(BJ)": 1.56, "r²SCAN-D4": 1.38, "B2GP-PLYP-D3(BJ)": 1.64, "CCSD(T)": 1.62}, {"member": "e⁻ + PMe2(iPr) → PMe2⁻ + iPr (X = Me)", "ωB97M-V": 2.32, "PBE0-D3(BJ)": 2.27, "r²SCAN-D4": 2.1, "B2GP-PLYP-D3(BJ)": 2.32, "CCSD(T)": 2.33}, {"member": "e⁻ + P(iPr)Cl2 → PCl2⁻ + iPr (X = Cl)", "ωB97M-V": 1.21, "PBE0-D3(BJ)": 1.19, "r²SCAN-D4": 1.05, "B2GP-PLYP-D3(BJ)": 1.23, "CCSD(T)": 1.23}], "agreement": {"margin": 0.05, "all methods": {"on_each_member's_sign": {"agree": 3, "disagree": 0}, "on_each_pair's_order": {"agree": 3, "disagree": 0}}, "PBE0-D3(BJ) against ωB97M-V": {"on_each_member's_sign": {"agree": 3, "disagree": 0}, "on_each_pair's_order": {"agree": 3, "disagree": 0}, "mean_difference": -0.04, "mean_absolute_difference_as_percent_of_the_mean_size": 2.3, "mean_absolute_difference_in_changes_between_members_as_percent_of_their_mean_size": 2.7}, "r²SCAN-D4 against ωB97M-V": {"on_each_member's_sign": {"agree": 3, "disagree": 0}, "on_each_pair's_order": {"agree": 3, "disagree": 0}, "mean_difference": -0.203, "mean_absolute_difference_as_percent_of_the_mean_size": 11.9, "mean_absolute_difference_in_changes_between_members_as_percent_of_their_mean_size": 6.3}, "B2GP-PLYP-D3(BJ) against ωB97M-V": {"on_each_member's_sign": {"agree": 3, "disagree": 0}, "on_each_pair's_order": {"agree": 3, "disagree": 0}, "mean_difference": 0.0167, "mean_absolute_difference_as_percent_of_the_mean_size": 1.0, "mean_absolute_difference_in_changes_between_members_as_percent_of_their_mean_size": 2.7}, "CCSD(T) against ωB97M-V": {"on_each_member's_sign": {"agree": 3, "disagree": 0}, "on_each_pair's_order": {"agree": 3, "disagree": 0}, "mean_difference": 0.0133, "mean_absolute_difference_as_percent_of_the_mean_size": 0.8, "mean_absolute_difference_in_changes_between_members_as_percent_of_their_mean_size": 0.9}}}]}